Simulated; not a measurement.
{"formula": "BaZnAl2", "space_group": "R3m", "property": "plasma frequency and Fermi velocity", "method": {"name": "r²SCAN", "program": "The DFT code and BoltzTraP2 26.3.1", "known_error": "In our tests on 28 metals, its plasma frequencies missed the measured ones by 13% in the median and were mostly too high, most of all in the magnets Fe and FeSn, at 1.7 and 2.6 times the measured."}, "notes": ["BoltzTraP2 interpolated the bands from 213 irreducible k-points. The sums over the Fermi surface are at 300 K, without spin–orbit coupling. The plasma frequency is Drude's, unscreened. All electrons are taken to have one mean free path λ, which isn't calculated. Correlations that make electrons heavier are left out."], "values": {"plasma_frequency_eV": 3.76, "rms_fermi_velocity_1e5_m_per_s": 5.38, "resistivity_times_mean_free_path_1e-16_ohm_m2": 20.6, "lowest_plasma_frequency_eV": 2.9, "highest_plasma_frequency_eV": 4.13, "resistivity_times_mean_free_path_along_best_axis_1e-16_ohm_m2": 17.8, "resistivity_times_mean_free_path_along_worst_axis_1e-16_ohm_m2": 30.0}, "structure": {"cell": {"a": 4.404, "c": 18.623}, "sites": [["Ba", "3a", 0, 0, 0], ["Zn", "3a", 0, 0, 0.1954], ["Al", "3a", 0, 0, 0.5183], ["Al", "3a", 0, 0, 0.7942]], "relaxed_in": "r²SCAN", "starting_structure": "a calculated one from the Alexandria database"}, "ground_state": {"method": "r²SCAN", "program": "dft", "energy_above_hull_meV_per_atom": 91, "magnetic_order": "none"}, "notes_on_the_results": {"notes": ["The plasma frequency is 4.13 eV in the ab plane and 2.90 along c, with a root mean square of 3.76. On their own k-mesh, these sums have 0.49 states per eV and atom at the Fermi level.", "The resistivity times λ is 17.8 × 10⁻¹⁶ Ω m² in the ab plane and 30.0 along c, with a harmonic mean of 20.6."]}, "run_times": {"this_property": ["r²SCAN single point with band energies, 3 runs (4 atoms, 500 k-points): from 14 s (bands at 98 k-points) to 23 s (bands at 320 k-points) on 4 vCPUs (Intel Xeon), summing to 51 s.", "BoltzTraP2, band interpolation and Boltzmann transport, 2 runs (4 atoms, 4 bands): 10 s (213 irreducible k-points) and 12 s (98 irreducible k-points) on 4 vCPUs (AMD EPYC).", "Together these used 4.9 vCPU-minutes."]}}